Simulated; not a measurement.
{"formula": "RbCuCl2F", "space_group": "I4/mcm", "property": "altermagnetism and spin splitting", "method": {"name": "r²SCAN+U (U = 3 eV on Cu)", "program": "dft", "known_error": "Its classing of a given order agreed with a second analysis for all 137 antiferromagnets in our tests, so it is as sure as the calculated order and structure."}, "notes": ["In the calculated order, spins are opposed in all of the Cu–Cu pairs at 3.89 Å and in none at 5.29 Å. The real crystal's pattern can be another.", "The remaining notes are on the crystal's structure and ground state.", "In our tests on five chlorides and bromides, the gap in r²SCAN with a U was up to 1.5 eV too narrow. We have tested no fluoride, whose gap may be several eV too narrow.", "r²SCAN+U can choose the wrong magnetic order, or give one to a crystal that really has none."], "values": {"is_altermagnet": false, "largest_spin_moment_within_a_sphere_μB": 0.68, "best_other_order_less_best_altermagnet_meV_per_magnetic_atom": -6.0}, "structure": {"cell": {"a": 7.476, "c": 7.777}, "sites": [["Rb", "4a", 0, 0, 0.25], ["Cu", "4d", 0, 0.5, 0], ["Cl", "8h", 0.2131, 0.7131, 0], ["F", "4b", 0, 0.5, 0.25]], "relaxed_in": "r²SCAN+U (U = 3 eV on Cu)", "starting_structure": "a calculated one, made by putting other elements into a structure from the Materials Project or the Crystallography Open Database and relaxing it with the learned potential PET-OMat"}, "ground_state": {"method": "r²SCAN+U", "program": "dft", "energy_above_hull_meV_per_atom": 34, "magnetic_order": "antiferromagnetic"}, "notes_on_the_results": {"notes": ["It isn't an altermagnet, since a translation takes one spin's atoms to the other's, which makes the two spins' bands the same at every k-point. Of the orders that were searched, the best altermagnet lies 6 meV per Cu higher. That compares the best order of each sort on the structure and k-points of the search's rougher runs, and so leaves out what each gains by relaxing."]}}